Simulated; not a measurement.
{"material": "P6/mmm LaZn₅(11-21) on Pnma Cr₃C(010)", "family": "joints between two conductors", "design": {"substrate": "Cr3C", "film": "LaZn5", "fit": 1}, "method": "One abrupt interface between two stoichiometric slabs in vacuum, at 0 K, with the film strained to the substrate. Each crystal was relaxed beforehand in r²SCAN+rVV10 in VASP. The learned potential PET-MAD ranked its faces and endings, and with D3 chose the arrangement, and but for a ferromagnet set the film's thinning and inner displacements and each slab's far face, which DFT holds as they are. r²SCAN+rVV10 in our DFT code (PAW, 480 eV, dipole correction) relaxed up to 6 Å on each side of the interface, and the same atoms of each slab alone, for up to three pairs of endings. The values are those of the pair with the highest work of separation less what its two cuts cost in the potential.", "check_against_measurements": {"summary": "The works were compared with published values for 30 pairs. The 6 pairs of solid elements, whose values rest on estimated surface energies, were 0.27 J/m² off (root mean square), but the 24 of a metal on a carbide, nitride or boride, mostly measured as liquid drops and then raised by 28% (the median by which the solid metals' calculated surface energies exceed their liquids' measured surface tensions), were 1.3 J/m² too high on average, and their differences hardly beat predicting none (1.15 against 1.26 J/m²). The work functions of 41 faces, nearly all of elements, were 0.31 eV off, and 0.11 eV too low on average. Works between other compounds, and the distance, are unchecked. About a fifth of the library was added after this comparison: most of its magnets, ordered alloys and semimetals, every crystal of over 24 atoms, and those with Pr, Nd or a noble gas.", "properties": {"work of separation": {"bar": "missed, with an error in a change of 1.18 J/m², against a bar of 0.45 and 1.44 for predicting no change", "least_change_taken_as_resolved": "1.45 J/m²"}, "contact potential": {"bar": "missed, with an error in a change of 0.41 eV, against a bar of 0.30 and 0.82 for predicting no change", "least_change_taken_as_resolved": "0.45 eV"}}}, "known_limit": "Where a line on other endings gives only their values, their warnings weren't printed. Such an ending may have a field, charge in its bands, next to no gap or rearranged atoms, as about half of those in a test of junctions did.", "warnings": ["Nothing tests whether the two crystals would react, or whether this interface could be grown. Other faces, endings or oxygen contents can give very different values."], "substrate": {"formula": "Cr3C", "space_group": "Pnma", "lattice_lengths_A": [5.187, 6.558, 4.47], "face": "(010)", "cells_in_the_ending": 1, "outer_planes_before_relaxing": "Cr₂, Cr₂ at 0.7 Å, Cr₂C₂ at 2.0 Å", "bare_work_function_eV": 4.73}, "film": {"formula": "LaZn5", "space_group": "P6/mmm", "lattice_lengths_A": [5.41, 5.41, 4.183], "face": "(11-21)", "cells_in_the_ending": 1, "outer_planes_before_relaxing": "LaZn₄, Zn at 1.1 Å, LaZn₄ at 2.3 Å", "bare_work_function_eV": 3.68}, "fit": "1 cell of LaZn₅(11-21) on 2 of Cr₃C(010), with [2-1-1-3] along [101], in 46.4 Å² and 100 atoms; the film is strained by +4.1% and −4.6% in the plane and +0.8% along its normal", "values": {"work_of_separation_J_per_m2": 4.08, "shortest_distance_across_A": 2.39, "contact_potential_eV": -1.05}, "standard_errors": {"work_of_separation_J_per_m2": 0.02, "contact_potential_eV": 0.1, "shortest_distance_across_A": 0.05}, "definitions": {"work_of_separation_J_per_m2": "The energy to part the interface into two relaxed slabs, with the film still strained.", "shortest_distance_across_A": "The shortest distance between an atom of the substrate and one of the film.", "contact_potential_eV": "The film's work function less the substrate's, on the bare faces that join.", "standard_errors": "Rough allowances for tied endings, a field in a slab or charge in r²SCAN's bands. They aren't statistical, and leave out the method's own error."}, "search": ["the learned potential PET-MAD, with D3's dispersion, relaxed 96 placings of 6 pairs of endings, and has a work of separation of 4.05 J/m² for this one", "Cr₃C ends, before relaxing and in one cell of its face, in Cr₂, Cr₂ at 0.7 Å, Cr₂C₂ at 2.0 Å", "LaZn₅ ends, before relaxing and in one cell of its face, in LaZn₄, Zn at 1.1 Å, LaZn₄ at 2.3 Å"], "other_endings": ["in the same DFT with LaZn₅ ending in Zn, LaZn₄ at 1.1 Å, Zn at 2.3 Å, which ranks 0.05 J/m² behind: contact potential −0.84 eV and work of separation 4.03 J/m²", "in the same DFT with Cr₃C ending in Cr₂, Cr₂C₂ at 1.3 Å, Cr₂ at 2.6 Å and LaZn₅ ending in Zn, LaZn₄ at 1.1 Å, Zn at 2.3 Å, which ranks 0.67 J/m² behind: contact potential −0.42 eV and work of separation 3.69 J/m²", "another pair of endings ties with the first, in this ranking or in the potential's alone, so its values could have come first"], "bonding": "shortest distance across 2.39 Å (Zn–Cr, the film's atom first); contacts within 1.17 times their covalent radii and 0.7 Å of both atoms' shortest: Zn–Cr 43.1 per nm² at 2.39–3.00 Å, La–Cr 6.5 per nm² at 2.56–3.18 Å", "structure": {"cell_A": [[4.47, 5.187, 0.0], [-4.47, 5.187, 0.0], [0.0, 0.0, 38.4]], "symbols": "Cr Cr C C Cr Cr Cr Cr Cr Cr C C Cr Cr Cr Cr Cr Cr C C Cr Cr Cr Cr Cr Cr C C Cr Cr Cr Cr Cr Cr C C Cr Cr Cr Cr Cr Cr C C Cr Cr Cr Cr Cr Cr C C Cr Cr Cr Cr Cr Cr C C Cr Cr Cr Cr Zn La Zn Zn Zn Zn Zn La Zn Zn Zn Zn Zn La Zn Zn Zn Zn Zn La Zn Zn Zn Zn Zn La Zn Zn Zn Zn Zn La Zn Zn Zn Zn", "substrate_atoms": 64, "positions_from_the_learned_potential_A": [[3.82, 5.1, 6.51], [-1.59, 7.69, 6.51], [0.19, 3.29, 6.54], [-2.43, 5.88, 6.54], [0.68, 1.66, 7.53], [1.55, 4.25, 7.53], [-0.71, 8.69, 8.41], [-1.52, 6.1, 8.4], [-3.76, 5.34, 9.6], [1.53, 2.75, 9.6], [-0.29, 7.11, 9.64], [2.53, 4.52, 9.64], [-1.52, 6.09, 10.91], [-0.71, 8.68, 10.91], [1.52, 4.28, 11.64], [0.71, 1.69, 11.64], [3.78, 5.06, 12.91], [-1.55, 7.65, 12.91], [0.32, 3.25, 12.91], [-2.55, 5.84, 12.91], [0.68, 1.67, 14.16], [1.55, 4.29, 14.17], [-0.66, 8.72, 14.94], [-1.54, 6.13, 14.95], [-3.82, 5.33, 16.27], [1.59, 2.79, 16.13], [-0.28, 7.11, 16.21], [2.65, 4.59, 16.22], [-1.57, 6.08, 17.46], [-0.65, 8.66, 17.45], [1.76, 4.13, 18.13], [0.86, 1.92, 18.08], [-0.65, 5.1, 6.51], [-1.59, 2.51, 6.51], [0.19, 8.47, 6.54], [2.04, 5.88, 6.54], [0.68, 6.84, 7.53], [-2.92, 4.25, 7.53], [-0.71, 3.51, 8.41], [2.95, 6.1, 8.4], [0.71, 5.34, 9.6], [1.53, 7.94, 9.6], [-0.29, 1.93, 9.64], [-1.94, 4.52, 9.64], [2.95, 6.09, 10.91], [-0.71, 3.5, 10.91], [-2.95, 4.28, 11.64], [0.71, 6.88, 11.64], [-0.69, 5.06, 12.91], [-1.55, 2.46, 12.91], [0.32, 8.43, 12.91], [1.92, 5.84, 12.91], [0.68, 6.86, 14.17], [-2.93, 4.28, 14.17], [-0.66, 3.54, 14.92], [2.93, 6.14, 14.95], [0.75, 5.36, 16.26], [1.56, 7.93, 16.15], [-0.27, 1.94, 16.17], [-1.94, 4.56, 16.11], [2.9, 6.19, 17.54], [-0.61, 3.56, 17.33], [-2.64, 4.01, 18.05], [0.73, 6.96, 18.28], [0.67, 5.53, 31.89], [0.67, 2.4, 31.21], [2.06, 7.59, 31.22], [-0.72, 7.59, 31.21], [2.9, 4.87, 31.12], [-1.56, 4.87, 31.12], [0.68, 9.41, 30.03], [0.68, 6.08, 28.85], [-2.37, 6.08, 28.9], [-0.75, 0.89, 28.9], [-1.54, 3.45, 28.88], [2.89, 3.45, 28.88], [0.68, 2.7, 27.75], [-3.79, 4.54, 26.63], [2.12, 4.54, 26.62], [-0.76, 4.55, 26.63], [-1.56, 7.14, 26.62], [-1.56, 1.95, 26.63], [0.68, 6.37, 25.48], [0.67, 3.02, 24.37], [-2.34, 3.03, 24.32], [-0.78, 8.23, 24.39], [2.88, 5.64, 24.37], [-1.55, 5.61, 24.36], [-3.81, 4.89, 23.3], [0.59, 6.76, 22.09], [-2.39, 6.69, 22.12], [-0.82, 1.55, 22.1], [-1.41, 4.15, 22.07], [2.82, 4.11, 22.2], [0.82, 3.24, 20.74], [-3.89, 4.94, 20.06], [2.13, 5.46, 20.09], [-0.56, 5.03, 19.57], [-1.47, 7.52, 19.7], [-1.47, 2.54, 19.71]], "relaxed_positions_A": [[3.82, 5.1, 6.51], [-1.59, 7.69, 6.51], [0.19, 3.29, 6.54], [-2.43, 5.88, 6.54], [0.68, 1.66, 7.53], [1.55, 4.25, 7.53], [-0.71, 8.69, 8.41], [-1.52, 6.1, 8.4], [-3.76, 5.34, 9.6], [1.53, 2.75, 9.6], [-0.29, 7.11, 9.64], [2.53, 4.52, 9.64], [-1.52, 6.09, 10.91], [-0.71, 8.68, 10.91], [1.52, 4.28, 11.64], [0.71, 1.69, 11.64], [3.78, 5.06, 12.91], [-1.55, 7.65, 12.91], [0.32, 3.25, 12.91], [-2.55, 5.84, 12.91], [0.71, 1.68, 14.18], [1.53, 4.29, 14.18], [-0.7, 8.7, 14.94], [-1.52, 6.12, 14.94], [-3.81, 5.33, 16.27], [1.58, 2.77, 16.14], [-0.29, 7.1, 16.2], [2.64, 4.58, 16.23], [-1.58, 6.1, 17.46], [-0.64, 8.65, 17.46], [1.76, 4.06, 18.15], [0.76, 1.92, 18.15], [-0.65, 5.1, 6.51], [-1.59, 2.51, 6.51], [0.19, 8.47, 6.54], [2.04, 5.88, 6.54], [0.68, 6.84, 7.53], [-2.92, 4.25, 7.53], [-0.71, 3.51, 8.41], [2.95, 6.1, 8.4], [0.71, 5.34, 9.6], [1.53, 7.94, 9.6], [-0.29, 1.93, 9.64], [-1.94, 4.52, 9.64], [2.95, 6.09, 10.91], [-0.71, 3.5, 10.91], [-2.95, 4.28, 11.64], [0.71, 6.88, 11.64], [-0.69, 5.06, 12.91], [-1.55, 2.46, 12.91], [0.32, 8.43, 12.91], [1.92, 5.84, 12.91], [0.71, 6.86, 14.17], [-2.95, 4.29, 14.18], [-0.7, 3.51, 14.94], [2.96, 6.12, 14.96], [0.76, 5.34, 16.23], [1.55, 7.93, 16.16], [-0.28, 1.94, 16.18], [-1.94, 4.55, 16.12], [2.91, 6.18, 17.54], [-0.61, 3.56, 17.37], [-2.67, 3.98, 18.05], [0.6, 6.8, 18.23], [0.61, 5.54, 32.01], [0.62, 2.42, 31.33], [2.01, 7.61, 31.34], [-0.78, 7.61, 31.33], [2.85, 4.88, 31.24], [-1.62, 4.89, 31.24], [0.62, 9.43, 30.15], [0.62, 6.1, 28.97], [-2.42, 6.09, 29.02], [-0.8, 0.91, 29.02], [-1.59, 3.46, 29.0], [2.83, 3.46, 29.0], [0.62, 2.72, 27.87], [-3.85, 4.56, 26.75], [2.06, 4.56, 26.74], [-0.82, 4.57, 26.75], [-1.62, 7.16, 26.74], [-1.62, 1.97, 26.75], [0.62, 6.39, 25.6], [0.62, 3.0, 24.46], [-2.41, 3.04, 24.43], [-0.83, 8.23, 24.49], [2.82, 5.63, 24.44], [-1.61, 5.6, 24.43], [-3.88, 4.85, 23.32], [0.54, 6.71, 22.21], [-2.47, 6.65, 22.14], [-0.85, 1.53, 22.11], [-1.49, 4.11, 22.12], [2.77, 4.06, 22.21], [0.78, 3.19, 20.71], [-3.96, 4.9, 20.05], [2.03, 5.44, 20.08], [-0.68, 5.0, 19.63], [-1.52, 7.48, 19.72], [-1.55, 2.51, 19.74]], "largest_force_eV_per_A": 0.063}, "run_times": ["structure search with the learned potential PET-MAD and D3 (100 atoms): 247 s on 16 vCPUs (AMD EPYC).", "r²SCAN+rVV10 relaxation of a slab in our DFT code, 7 runs (36 to 100 atoms): 53 to 610 s each on 16 vCPUs (AMD EPYC, Intel Xeon).", "r²SCAN+rVV10 single point of a slab in our DFT code, 7 runs (36 to 100 atoms): 42 to 230 s each on 16 vCPUs (AMD EPYC, Intel Xeon)."]}